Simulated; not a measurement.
{"formula": "YAl2Ge2", "space_group": "P-3m1", "property": "phonon spectrum", "method": {"name": "harmonic phonons by finite displacements in r²SCAN", "program": "The DFT code for the forces and phonopy 4.13 for the interpolation, with our own scripts for the force constants and sums", "known_error": "In our tests on crystals that r²SCAN makes metals without moments, the entropy at 298 K was typically 2% from the measured one and at worst 13% too low (13 crystals), the highest optical frequency at Γ, without any longitudinal shift, typically 4% and at worst 14% (14), and the zone's boundary wasn't tested."}, "notes": ["The force constants are from frozen waves at 8 distinct wavevectors, on a superlattice that is at least 13 Å across.", "The electrons are smeared by 0.15 eV, which weakens any anomaly that comes from the Fermi surface.", "The sums over the modes are given whether or not the crystal survives to each temperature, and leave out anharmonicity, thermal expansion and the electrons' part.", "The k-points can move a metal's low modes far: in our tests a denser mesh raised one by half in one metal, and made a large imaginary one real in another.", "An instability that the Fermi surface causes between the calculated wavevectors could be missed, as could a weak one to a uniform strain.", "The Debye temperature is that of a Debye spectrum with the same mean frequency, and can lie far from the usual one, which rests on the sound waves.", "The dispersion's lines are in the reciprocal axes of the conventional cell, and run from Γ up to the wave that doubles the primitive cell. A point with * is interpolated, which is least sure for the lowest branches, and can make a real mode imaginary."], "structure": {"cell": {"a": 4.238, "c": 6.656}, "sites": [["Y", "1a", 0, 0, 0], ["Al", "2d", "1/3", "2/3", 0.3566], ["Ge", "2d", "1/3", "2/3", 0.7398]], "relaxed_in": "r²SCAN", "starting_structure": "a measured one from the Crystallography Open Database"}, "values": {"has_imaginary_modes": false, "highest_frequency_cm-1": 318, "optical_frequencies_at_gamma_cm-1": [113, 113, 151, 151, 166, 170, 273, 283, 291, 291, 301, 301], "frequencies_at_zone_boundary_cm-1": {"A": [68, 68, 92, 92, 117, 120, 150, 150, 184, 275, 288, 292, 292, 299, 299], "L": [81, 83, 117, 123, 129, 140, 151, 189, 195, 248, 258, 282, 294, 313, 318], "M": [96, 96, 99, 120, 126, 148, 157, 181, 201, 249, 259, 283, 293, 310, 311]}, "dispersion_cm-1": {"(ζ, 0, 0)": {"ζ = 0": [0, 0, 0, 113, 113, 151, 151, 166, 170, 273, 283, 291, 291, 301, 301], "ζ = 1/8*": [32, 38, 59, 115, 118, 136, 147, 169, 173, 271, 273, 290, 299, 301, 302], "ζ = 1/4": [60, 72, 105, 115, 117, 134, 142, 166, 181, 258, 272, 286, 296, 303, 311], "ζ = 3/8*": [82, 95, 104, 108, 136, 145, 147, 172, 193, 249, 266, 284, 294, 307, 314], "ζ = 1/2": [96, 96, 99, 120, 126, 148, 157, 181, 201, 249, 259, 283, 293, 310, 311]}, "(ζ, ζ, 0)": {"ζ = 0": [0, 0, 0, 113, 113, 151, 151, 166, 170, 273, 283, 291, 291, 301, 301], "ζ = 1/6*": [60, 91, 102, 121, 121, 131, 145, 167, 182, 255, 270, 286, 296, 305, 313], "ζ = 1/4": [81, 94, 106, 124, 133, 146, 151, 176, 190, 246, 260, 286, 299, 310, 314], "ζ = 1/3*": [91, 91, 99, 138, 140, 147, 147, 185, 185, 249, 249, 287, 302, 314, 314], "ζ = 1/2": [96, 96, 99, 120, 126, 148, 157, 181, 201, 249, 259, 283, 293, 310, 311]}, "(0, 0, ζ)": {"ζ = 0": [0, 0, 0, 113, 113, 151, 151, 166, 170, 273, 283, 291, 291, 301, 301], "ζ = 1/8*": [21, 21, 34, 111, 111, 151, 151, 161, 174, 273, 284, 291, 291, 301, 301], "ζ = 1/4*": [42, 42, 66, 106, 106, 150, 150, 151, 179, 273, 286, 292, 292, 300, 300], "ζ = 3/8*": [59, 59, 95, 98, 98, 137, 150, 150, 183, 274, 288, 292, 292, 300, 300], "ζ = 1/2": [68, 68, 92, 92, 117, 120, 150, 150, 184, 275, 288, 292, 292, 299, 299]}}, "density_of_states": {"bin_width_cm-1": 20, "percent_of_modes": [0, 0, 1, 4, 11, 10, 10, 11, 5, 7, 0, 0, 7, 6, 14, 13]}, "mean_frequency_cm-1": 192, "mean_frequency_by_element_cm-1": {"Y": 126, "Al": 250, "Ge": 166}, "debye_temperature_of_the_mean_frequency_K": 368, "widest_gap_cm-1": 45, "branch_groups": [{"branches": 9, "range_cm-1": [0, 201], "kinetic_energy_percent": {"Ge": 52, "Y": 33, "Al": 15}}, {"branches": 6, "range_cm-1": [246, 318], "kinetic_energy_percent": {"Al": 77, "Ge": 22}}], "zero_point_energy_meV_per_atom": 35.6, "vibrational_free_energy_meV_per_atom": {"50 K": 35, "100 K": 32, "200 K": 16, "298 K": -11, "600 K": -136, "1000 K": -361}, "vibrational_entropy_J_per_K_mol_atoms": {"50 K": 2.6, "100 K": 9.5, "200 K": 21.9, "298 K": 30.7, "600 K": 47.3, "1000 K": 59.9}, "isochoric_heat_capacity_J_per_K_mol_atoms": {"50 K": 6.0, "100 K": 14.1, "200 K": 21.0, "298 K": 23.0, "600 K": 24.4, "1000 K": 24.8}, "isochoric_specific_heat_at_298_K_J_per_g_K": 0.399, "mean_on_site_force_constant_N_per_m": {"Y": 90, "Al": 108, "Ge": 142}, "rms_displacement_along_one_axis_at_298_K_Å": {"Y": 0.086, "Al": 0.093, "Ge": 0.084}, "rms_displacement_along_one_axis_at_0_K_Å": {"Y": 0.041, "Al": 0.055, "Ge": 0.042}, "rms_displacement_by_axis_at_298_K_Å": {"Y": {"c": 0.079, "perpendicular to c": 0.089}, "Al": {"c": 0.091, "perpendicular to c": 0.095}, "Ge": {"c": 0.084, "perpendicular to c": 0.084}}}, "ground_state": {"method": "r²SCAN", "program": "dft", "energy_above_hull_meV_per_atom": 0, "magnetic_order": "none"}, "notes_on_the_results": {"notes": ["The zone's boundary is listed only where a wave doubles the cell. The softest mode there has 44% of its kinetic energy on Ge, 43% on Y and 14% on Al, and moves the atoms mostly perpendicular to c. Y moves furthest."]}, "run_times": {"this_property": ["r²SCAN single point, 41 runs: from 14 s (5 atoms, 864 k-points) to 53 s (20 atoms, 216 k-points) on 16 vCPUs (AMD EPYC), summing to 20 min.", "phonopy, phonon spectrum and thermal properties from given force constants (5 atoms): 1 s on 4 vCPUs (AMD EPYC).", "phonopy, phonon density of states from given force constants (5 atoms): 1 s on 4 vCPUs (AMD EPYC).", "phonopy, phonon dispersion from given force constants (5 atoms): 1 s on 4 vCPUs (AMD EPYC).", "Together these used 5.3 vCPU-hours."]}}